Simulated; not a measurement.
{"formula": "C16H13BrN2O4S", "space_group": "P-1", "property": "effective masses", "method": {"name": "r²SCAN+rVV10 without spin–orbit coupling or phonons, as the bare bands' conductivity masses, averaged over each edge's carriers at 300 K", "program": "The DFT code and BoltzTraP2 26.3.1"}, "notes": ["A carrier's mass is the harmonic mean over directions.", "The distance to the next band is the least at one k-point, among the states within 0.1 eV of the edge.", "Coordinates of k are in the reciprocal axes of the conventional cell.", "The remaining notes are on the crystal's structure and ground state.", "In a crystal of molecules, the gap in r²SCAN+rVV10 was typically 35 to 45% narrower than by G₀W₀ in our tests."], "structure": {"cell": {"a": 7.596, "b": 9.207, "c": 11.808, "alpha": 70.37, "beta": 79.91, "gamma": 78.73}, "sites": [["C", "2i", 0.0157, 0.4208, 0.229], ["C", "2i", 0.1024, 0.5969, 0.5647], ["C", "2i", 0.1024, 0.306, 0.1632], ["C", "2i", 0.1146, 0.559, 0.1988], ["C", "2i", 0.2064, 0.046, 0.9047], ["C", "2i", 0.2143, 0.0417, 0.7879], ["C", "2i", 0.2129, 0.0167, 0.5452], ["C", "2i", 0.2459, 0.4758, 0.6167], ["C", "2i", 0.2889, 0.4586, 0.7358], ["C", "2i", 0.2929, 0.9196, 0.9889], ["C", "2i", 0.3065, 0.912, 0.7548], ["C", "2i", 0.3117, 0.9085, 0.6315], ["C", "2i", 0.3488, 0.3884, 0.5474], ["C", "2i", 0.3875, 0.7898, 0.9591], ["C", "2i", 0.3926, 0.7866, 0.8418], ["C", "2i", 0.4109, 0.8138, 0.4806], ["H", "2i", 0.0212, 0.2127, 0.1854], ["H", "2i", 0.0507, 0.6379, 0.2501], ["H", "2i", 0.1138, 0.3652, 0.0657], ["H", "2i", 0.1187, 0.6214, 0.102], ["H", "2i", 0.1158, 0.1174, 0.5514], ["H", "2i", 0.134, 0.1459, 0.9304], ["H", "2i", 0.1462, 0.1401, 0.7222], ["H", "2i", 0.2374, 0.2564, 0.1888], ["H", "2i", 0.2533, 0.5191, 0.2206], ["H", "2i", 0.3154, 0.4038, 0.458], ["H", "2i", 0.456, 0.6942, 0.0264], ["H", "2i", 0.462, 0.6852, 0.8168], ["H", "2i", 0.4774, 0.7308, 0.3316], ["O", "2i", 0.0088, 0.3367, 0.3567], ["O", "2i", 0.081, 0.6491, 0.458], ["O", "2i", 0.165, 0.5284, 0.8051], ["O", "2i", 0.4306, 0.3894, 0.7756], ["N", "2i", 0.423, 0.7922, 0.5937], ["N", "2i", 0.4893, 0.28, 0.5852], ["S", "2i", 0.2618, 0.9749, 0.4121], ["Br", "2i", 0.2746, 0.9284, 0.1486]], "relaxed_in": "r²SCAN+rVV10", "starting_structure": "a measured one from the Crystallography Open Database"}, "values": {"electron_mass_mₑ": 4.1, "electron_masses_by_direction_mₑ": {"at 2° from [1−10]": 1.6, "at 19° from [111]": 16, "at 18° from [11−1]": 28}, "electron_density_of_states_mass_mₑ": 4.3, "effective_density_of_conduction_states_at_300_K_per_cm3": 2.3e+20, "conduction_bottom_at": "zone-boundary point k = (0.5, 0, 0.5)", "distance_to_the_next_conduction_band_eV": 0.12, "hole_mass_mₑ": 3.2, "hole_masses_by_direction_mₑ": {"at 2° from c": 1.5, "at 7° from the normal to the bc plane": 4.0, "at 2° from the normal to the ac plane": 28}, "hole_density_of_states_mass_mₑ": 4.3, "effective_density_of_valence_states_at_300_K_per_cm3": 2.2e+20, "valence_top_at": "zone-boundary point k = (0, 0.5, 0.5)", "distance_to_the_next_valence_band_eV": 0.09}, "ground_state": {"method": "r²SCAN+rVV10", "program": "dft", "energy_above_hull_meV_per_atom": 254, "magnetic_order": "none"}, "notes_on_the_results": {"notes": ["The remaining notes are on the crystal's structure and ground state.", "Its volume ends 6% smaller than in the measured structure from which it began. The calculation leaves out thermal and zero-point expansion."], "on_the_method": {"known_error": "We have no test on crystals of molecules or on bands as narrow as its electrons' and holes', whose masses depend strongly on the functional, and whose real carriers often hop as small polarons."}}, "run_times": {"this_property": ["r²SCAN+rVV10 single point with band energies, 5 runs (74 atoms, 18 k-points): from 33 s (bands at 46 k-points) to 3.6 min (bands at 320 k-points) on 16 vCPUs (Intel Xeon), summing to 8.7 min.", "BoltzTraP2, band interpolation and Boltzmann transport (74 atoms, 4 bands, 360 irreducible k-points): 4 s on 4 vCPUs (AMD EPYC).", "Together these used 2.3 vCPU-hours."]}}